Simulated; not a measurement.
{"formula": "Rb2CdSnBr6", "space_group": "R-3", "property": "band gap", "method": {"name": "HSE06, without phonons or spin–orbit coupling, but for the values that name the coupling", "program": "dft", "known_error": "In our tests on 31 oxides and halides of Zn, Cd, Ga, In, Ge, Sn or Sb, HSE06's gap was nearly always narrower than the measured one, by 0.55 eV on average."}, "notes": ["The change that spin–orbit coupling makes to the gap is from HSE06 made self-consistent with it.", "Coordinates of k are in the reciprocal axes of the conventional cell."], "values": {"band_gap_eV": 2.28, "gap_type": "indirect", "valence_top_at": "zone-boundary point k = (0, 0.5, 1)", "conduction_bottom_at": "zone-boundary point k = (0.5, 0, 0.5)", "least_direct_gap_eV": 2.93, "least_direct_gap_at": "zone-boundary point k = (0.5, 0, 0.5)", "band_gap_with_spin_orbit_eV": 2.25, "least_direct_gap_with_spin_orbit_eV": 2.89}, "structure": {"cell": {"a": 7.987, "c": 18.661}, "sites": [["Rb", "6c", 0, 0, 0.2458], ["Cd", "3a", 0, 0, 0], ["Sn", "3b", 0, 0, 0.5], ["Br", "18f", 0.0128, 0.4349, 0.7492]], "relaxed_in": "r²SCAN+rVV10", "starting_structure": "a calculated one from the Alexandria database"}, "ground_state": {"method": "r²SCAN+rVV10", "program": "dft", "energy_above_hull_meV_per_atom": 39, "band_gap_eV": 1.87, "band_gap_with_spin_orbit_eV": 1.84, "magnetic_order": "none"}, "run_times": {"this_property": ["HSE06 single point with band energies, 3 runs (10 atoms): from 6 s (3×3×3 k-mesh, bands at 1 k-point) to 9 s (3×3×3 k-mesh, bands at 3 k-points) on 16 vCPUs (AMD EPYC), summing to 21 s.", "HSE06+SOC single point with band energies (10 atoms, 16 k-points, bands at 1 k-point): 89 s on 16 vCPUs (Intel Xeon).", "Together these used 29 vCPU-minutes."]}}